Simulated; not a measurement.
{"formula": "LaGaOS2", "space_group": "Pbcm", "property": "point defect", "of": {"defect": "Zr on La's site"}, "method": {"name": "HSE06 supercell at one k-point, with the atoms held where r²SCAN left them after a search in PBEsol, and corrected for its size", "program": "VASP 6.6.1, with our DFT code for the band gap and the permittivities, and pydefect 0.10.1 for the correction"}, "notes": ["Charges from +1 to −1 were calculated, in a supercell of 80 atoms whose images lie 11.6 Å apart. There, at one mean-value k-point, away from Γ, VASP relaxed 14 defect structures with PBEsol, and then, with r²SCAN, the best at each charge that the defect held. A relaxation stops, often at its first step in the second functional, once it is predicted to gain under 4 meV more in the first or 8 meV in the second, and that gain is counted. One that runs out of steps may have up to 50 meV left. The size correction (after Kumagai and Oba) uses a static permittivity of 16 to 33 by axis.", "Where Zr has a partly filled d or f shell, its levels are less sure, since its structures and spins come from semilocal functionals, and a hybrid too can misplace such a shell. Much of the conduction-band bottom lies on La, whose 4f levels r²SCAN misplaces, so the defect's levels are less sure than usual.", "Each charge's spin was chosen at a k-point that splits degenerate levels, and in PBEsol unless another came close there, so a higher one may be the true one. Only the nearest neighbours are listed, so longer bonds may be left out.", "The remaining notes are on the crystal's structure and ground state.", "A real form can lie above another if it is made at high pressure or temperature. DFT can also misrank two forms, as r²SCAN puts rutile above anatase, and hcp Co above bcc.", "The gap in r²SCAN is typically 20 to 30% too narrow, by our tests."], "caution": "Some of these results are doubtful; see the notes after them.", "structure": {"cell": {"a": 5.791, "b": 11.51, "c": 5.574}, "sites": [["La", "4d", 0.1501, 0.1075, 0.25], ["Ga", "4d", 0.4815, 0.8351, 0.25], ["O", "4c", 0.3758, 0.25, 0], ["S", "4d", 0.0999, 0.8452, 0.25], ["S", "4d", 0.3427, 0.5096, 0.25]], "relaxed_in": "r²SCAN", "starting_structure": "a calculated one from the Materials Project"}, "values": {"host_band_gap_eV": 3.04, "stable_charges": [1, 0, -1], "transition_levels": [{"charges": "+1/0", "above_valence_band_eV": 1.87, "below_conduction_band_eV": 1.17}, {"charges": "0/-1", "above_valence_band_eV": 2.51, "below_conduction_band_eV": 0.53}]}, "ground_state": {"method": "r²SCAN", "program": "our DFT code", "energy_above_hull_meV_per_atom": 13, "magnetic_order": "none"}, "notes_on_the_results": {"notes": ["VASP then ran HSE06 on three of the defect's structures and on the perfect cell, with the atoms held. Those are the states that were stable in r²SCAN or might become so, with any other spin that lay lowest in PBEsol but that neither of the two could hold, and the hybrid hasn't tested any other charge. The valence-band top is the perfect cell's highest level, moved by r²SCAN's step from its k-point to the true top, and the gap of 3.0 eV is HSE06's by our DFT code.", "As the Fermi level rises through the gap, the defect's charge goes from +1 to 0, then −1. (+1/0) lies 1.87 eV above the valence-band top and 1.17 eV below the conduction-band bottom. (0/−1) lies 2.51 eV above the valence-band top and 0.53 eV below the conduction-band bottom.", "Counting from the valence-band top, the study from r²SCAN's energies, in the same gap, has (+1/0) at 1.94 eV; (0/−1) at 2.41 eV.", "At a charge of +1, it has 2 O at 2.12 to 2.29 Å and 6 S at 2.79 to 3.23 Å, where La had 2 O at 2.52 Å and 8 S at 3.03 to 3.29 Å (of which 2 S are now 3.60 to 3.83 Å away), and lies 0.4 Å off the site. At a charge of 0, with one unpaired electron and 88% of the atoms' spin on one Zr, it has 2 O at 2.41 Å and 5 S at 2.67 to 2.85 Å, where La had 2 O at 2.52 Å and 8 S at 3.03 to 3.29 Å (of which 3 S are now 3.83 to 3.91 Å away), and lies 0.6 Å off the site. At a charge of −1, with two unpaired electrons and 83% of the atoms' spin on one Zr, it has 2 O at 2.51 Å and 5 S at 2.68 to 3.08 Å, where La had 2 O at 2.52 Å and 8 S at 3.03 to 3.29 Å (of which 3 S are now 3.83 to 3.87 Å away), and lies 0.6 Å off the site.", "HSE06 often makes so wide a gap too narrow, by a few tenths of an eV or, in the widest, by over 2 eV, so levels may lie further from one edge or both than is given, and one just inside the true gap may be missed.", "The remaining notes are on the crystal's structure and ground state.", "The crystal lies 13 meV per atom above another structure of this formula, one built by analogy with a form of LaGaOSe₂, in space group Pca2_1."], "on_the_method": {"known_error": "Twenty donors' levels were 0.13 eV from measured ones on average, but the eight deeper than 0.1 eV were 0.3 off and the worst 1.2."}}, "run_times": {"this_property": ["Our DFT code, r²SCAN single point (20 atoms, 24 k-points): 19 s on 4 vCPUs (Intel Xeon).", "Our DFT code, HSE06 single point with band energies (20 atoms, 24 k-points, bands at 3 k-points): 2.1 min on 16 vCPUs (AMD EPYC).", "Our DFT code, r²SCAN single point with band energies (20 atoms, 64 k-points, bands at 4 k-points): 35 s on 4 vCPUs (Intel Xeon).", "Our DFT code, r²SCAN DFPT Γ-point phonons, permittivity and Born charges with their ground state (20 atoms, 48 k-points, further k-points of its own for the field's response): 75 s on 16 vCPUs (AMD EPYC).", "pydefect, finite-size charge corrections, 14 runs: 2 to 3 s each on 4 vCPUs, summing to 33 s.", "Its runs, timed or not, include those on the perfect crystal, and the semilocal search for the defect's structures."]}}